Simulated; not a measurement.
{"film": "amorphous InGaZnO₄", "defect": "one H in an oxygen vacancy", "method": "Plane-wave PAW DFT in VASP 6.6.1, with the potentials In_d, Ga_d_GW, Zn, O and H, at 450 eV, in a periodic amorphous cell of about 72 metal atoms, made self-consistent at the one k-point (¼, ¼, ¼). Each run begins with a rough one in PBEsol, which in a charged cell gives a BRMIX warning, as it starts from neutral atoms. Every run is a single point at a structure that r²SCAN relaxed in our DFT code, in a cell that a learned potential had quenched. A defect's structure is a minimum from a search about one site. It needn't be the lowest there, nor its charge the stable one. The cell has one defect for about 100 O, and a uniform background cancels any charge. Its O are matched to the perfect film's by the least movement, which also names any vacant site, and a distance from the defect is from the nearest of that site and its H. r²SCAN and LAK are meta-GGAs, and HSE06 is a screened hybrid. A shift is a core electron's binding energy, as XPS sees it, less its element's mean in the perfect cell. An initial-state shift has no hole, and is that of the depth of r²SCAN's 1s level, for the metals too. A shift with the hole comes from the cost in total energy of taking an electron from one atom's O 1s, In 3d, Ga 2p or Zn 2p shell and out of the cell, while the valence electrons relax, without spin, and the atoms and the other core electrons are held. That cost less the 1s level's depth is set against its mean over eight O, or two atoms of that metal, drawn at random from the perfect cell, and the difference is added to the initial-state shift. A defect's cell is aligned with the perfect one on the levels of the half of the atoms that lie furthest from the defect. The atoms described are any hydroxyl's O, the nearest metal to any H on metal and, where electrons are trapped, the nearby metal or pair of metals whose spheres gain most s electrons in r²SCAN. Beside an H, those must also match the metals that hold the electrons in our DFT code. If that leaves no O or no metal, the most changed one is added, which is that within 4 Å whose 1s level the defect moves most, up or down. In, Ga and Zn count as bonded to O within 2.65, 2.35 and 2.5 Å, and to H within 2.45, 2.2 and 2.25, and H to O within 1.3.", "film's_making": "The film is modelled by 8 cubic, periodic and stoichiometric cells of 168 atoms, with no surface and no hydrogen of their own. A learned potential cooled each from a melt, at 10 K/ps from 1,900 to 700 K, at no pressure. r²SCAN relaxed the cells to zero pressure, though a cube keeps a shear stress of about 1 GPa, and aged them: it put a vacancy (neutral, and +2) or a proton at each O, or a hydride beside each metal atom, relaxed, undid that and relaxed again, and kept any form that was over 0.04 eV lower with no O–O or metal–metal bond. A wider search can still find lower ones. A sputtered or ALD film isn't made so, and its structure may differ.", "known_errors": "An initial-state shift can have the wrong sign beside a defect: in our first 450 or so defects, r²SCAN's hole added 0.4 to 1.0 eV at a hydroxyl, and took 0.3 to 1.0 eV from a metal with trapped electrons, 0.2 ± 0.1 from a hydride's metal and 0.1 ± 0.2 from an O beside a vacancy. Beside a charged defect that was alone, with no free carriers, the shifts would be roughly 0.2 eV higher for each positive charge and lower for each negative one, which can be 100% of them, and that isn't added. The few drawn atoms leave the zero of the shifts with a hole unsure by about 0.04 eV, or 8% of a shift of 0.5 eV. In five defects' cells, a cutoff of 600 eV or four k-points moved r²SCAN's shifts by at most 0.01 eV, or 2% of their mean size. Between gases, such shifts were within about 5% of those of PySCF with all electrons, though each metal had only two or three gases. No larger cell was tried, and no second code has repeated a film.", "lab_check": "Against hydroxyls' measured O 1s shifts in eight crystalline hydroxides and oxyhydroxides, r²SCAN's were 14% (0.16 eV) off on average, mostly too small, which passes our bar of 25%. LAK's and HSE06's were 12% off. In amorphous InGaZnO₄, ZnGa₂O₄ and ZnAl₂O₄, seven separations of O 1s from a metal's line, less the same in that metal's own oxide, were 92% (0.23 eV) off in r²SCAN, which misses that bar, though the sources themselves scatter by 0.1 to 0.3 eV. The shifts of metal–metal bonds in GaSe and InSe had the right sign and were 33% too small, but are too few for a test. No shift at a vacancy or a hydride was checked.", "series": "XPS shifts: single H atoms in oxygen vacancies in amorphous InGaZnO₄", "cell": {"name": "cell 4, site 136", "atoms_with_no_defect": "In24 Ga24 Zn24 O96", "side_Å": 12.96, "film's_density_g/cm³": 5.84}, "charge": "+1", "hydrogen_is": "H on metal", "metals_about_the_vacant_site_in_the_perfect_film": "In3Ga", "atoms_within_4_Å_of_the_defect_or_described_below,_by_their_numbers_in_this_cell,_xyz_in_Å": "the vacant site: 0.66 0.37 0.08; H 167: 0.00 0.00 0.00; In 17: 0.72 0.14 -1.76; In 18: -1.43 0.37 1.27; O 137: 2.41 -0.50 -0.63; In 8: 1.91 -0.44 1.59; Ga 31: 1.43 2.59 0.14; O 117: 1.77 1.67 1.71; O 132: 0.15 2.39 -1.17; O 105: 0.00 -0.61 2.45; O 165: -2.47 0.95 -0.54; O 77: -0.44 -1.43 -2.38; O 138: -1.10 2.57 1.19; Ga 44: -1.69 2.60 -0.64; O 123: -0.81 -3.02 0.52; O 98: 3.05 2.40 -0.83; Ga 42: -0.90 -2.86 -1.30; O 118: -3.02 -1.26 1.03; In 21: 4.21 0.61 -0.66; O 136: 1.57 1.11 -3.37; O 157: 2.77 -2.40 1.23; O 163: 1.51 -3.21 -1.03; Zn 70: -3.66 -0.59 -0.95; Ga 39: 3.23 -2.48 -0.66", "about_this_form": ["The film doesn't go back once this defect is undone, so its changes include a lasting rearrangement."], "atoms": [{"line": "O 1s of atom 132", "is": "the most changed O within 4 Å", "neighbours_(and_how_many_O_each_metal_has)": "Ga at 1.84 Å (4 O), Ga at 1.93 Å (4 O), Zn at 2.11 Å (5 O), In at 2.39 Å (4 O)", "from_the_defect_Å": 2.43, "in_the_perfect_film": "Ga at 1.84 Å (4 O), Ga at 1.92 Å (6 O), Zn at 1.92 Å (4 O)", "moved_from_there_Å": 0.33, "initial-state_shift_in_r²SCAN_eV": 0.56, "of_which_the_change_from_the_perfect_film_eV": 0.89, "shift_with_the_hole_eV": {"r²SCAN": 0.52, "LAK": 0.53, "HSE06": 0.52}}, {"line": "In 3d of atom 17", "is": "the nearest metal to an H on metal", "neighbours": "O at 2.05, 2.06, 2.13 and 2.39 Å; H at 1.91 Å; nearest metal Zn at 3.17 Å", "from_the_defect_Å": 1.86, "in_the_perfect_film": "O at 2.03, 2.03, 2.05 and 2.11 Å; nearest metal Zn at 3.22 Å", "moved_from_there_Å": 0.41, "initial-state_shift_in_r²SCAN_eV": 0.45, "of_which_the_change_from_the_perfect_film_eV": 0.56, "shift_with_the_hole_eV": {"r²SCAN": 0.24, "LAK": 0.27, "HSE06": 0.25}}], "other_atoms_within_4_Å": {"columns": "the atom (and its neighbours), its distance from the defect in Å, its initial-state shift in r²SCAN, and the change in that from the perfect film, in eV", "rows": ["In 18 (5 O and 1 H, was 6 O) 1.95 0.07 0.33", "O 137 (In3Ga, was In2Ga) 2.08 0.17 0.74", "In 8 (5 O) 2.12 0.42 0.32", "Ga 31 (4 O, was 6 O) 2.35 0.12 0.39", "O 117 (In2Ga, was In3Ga) 2.36 -0.10 0.46", "O 105 (In3) 2.53 -0.20 0.22", "O 165 (InGaZn) 2.70 -0.45 -0.27", "O 77 (In2Ga) 2.81 -0.22 -0.07", "O 138 (InGa2) 3.03 0.20 0.51", "Ga 44 (4 O) 3.16 0.15 0.33", "O 123 (InGa2) 3.17 0.22 -0.02", "O 98 (In2GaZn) 3.26 0.44 0.39", "Ga 42 (4 O) 3.26 -0.22 -0.05", "O 118 (InGa2Zn) 3.44 0.36 0.04", "In 21 (6 O) 3.63 0.03 0.21", "O 136 (In2Zn) 3.64 -0.18 0.14", "O 157 (In2Ga2) 3.66 0.06 -0.13", "O 163 (In2Ga) 3.69 -0.62 0.03", "Zn 70 (5 O) 3.82 -0.43 -0.01", "Ga 39 (6 O) 3.91 -0.05 0.40"]}, "initial-state_shifts_in_r²SCAN_of_the_cell's_95_O": {"mean_change_from_the_perfect_film_of_the_13_within_4_Å_eV": 0.23, "greatest_eV": {"here": 1.17, "at_the_same_sites_in_the_perfect_film": 1.13}, "number_over_+0.8_eV": {"here": 1, "at_the_same_sites_in_the_perfect_film": 1}}, "rough_addition_to_the_shifts_beside_the_defect_if_it_were_alone,_with_no_background_or_free_carriers,_as_a_point_charge_in_the_film's_calculated_static_permittivity_eV": 0.2, "mean_seconds_for_one_hole_on_16_vCPUs,_with_the_last_two_starting_from_r²SCAN's_orbitals": {"the start in PBEsol": 234, "r²SCAN": 341, "LAK": 394, "HSE06": 2294}, "run_times": ["r²SCAN ground state, with core levels and field gradients, in VASP, 2 runs (168 atoms): 1,664 to 1,881 s each on 16 vCPUs (Intel Xeon).", "single points with a core hole in r²SCAN, then LAK, then HSE06, in VASP, 2 runs (168 atoms): 3,015 to 3,515 s each on 16 vCPUs (AMD EPYC).", "LAK ground state, with core levels and field gradients, in VASP (168 atoms): 1,917 s on 16 vCPUs (Intel Xeon).", "HSE06 ground state, with core levels and field gradients, in VASP (168 atoms): 2,234 s on 16 vCPUs (Intel Xeon)."]}